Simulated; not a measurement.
{"formula": "Y6Co2In", "space_group": "Immm", "property": "magnetic ordering temperature, exchange couplings and magnons", "method": {"name": "r²SCAN linear response, with a classical Monte Carlo", "program": "The DFT code and UppASD 6.0.2"}, "notes": ["The spins are turned slightly, with all the electrons free to relax, and the energy is mapped on E = −Σ J e·e over pairs of unit vectors, so a positive J favours parallel spins.", "The model leaves out anisotropy, which can hold a collinear order against a small gain.", "The Curie–Weiss temperature is much rougher than an ordering temperature, and can have the wrong sign where couplings compete.", "A coupling's neighbours are the number of such pairs that an atom of its first site has, on average.", "An element's sites are numbered as they come in the structure.", "The remaining notes are on the crystal's structure and ground state.", "r²SCAN puts the magnetic metals Cr, Fe and Co too low in energy beside many of their compounds, so one that has been made can seem unstable, most of all where that element is among its competing phases.", "r²SCAN can give a metal moments that are too large, or that the real one lacks, and can choose the wrong order."], "caution": "Some of these results are doubtful; see the notes after them.", "structure": {"cell": {"a": 9.554, "b": 9.715, "c": 10.022}, "sites": [["Y", "8l", 0, 0.2869, 0.2276], ["Y", "8m", 0.2012, 0, 0.1827], ["Y", "8n", 0.2897, 0.3142, 0], ["Co", "4g", 0, 0.1148, 0], ["Co", "4i", 0, 0, 0.3922], ["In", "2b", 0, 0.5, 0.5], ["In", "2d", 0.5, 0, 0.5]], "relaxed_in": "r²SCAN", "starting_structure": "a calculated one from the Materials Project"}, "values": {"curie_temperature_K": null, "mean_field_temperature_K": null, "curie_weiss_temperature_K": 481, "model_keeps_the_order": false, "magnon_bandwidth_meV": null, "mean_spins_by_hirshfeld_partitioning_μB": {"Co1": 0.91, "Co2": 1.06}, "chief_couplings": [{"pair": "Co2–Co2", "distance_Å": 2.16, "neighbours": 1, "J_meV": 120.7}, {"pair": "Co2–Co2", "distance_Å": 7.39, "neighbours": 4, "J_meV": -1.4}, {"pair": "Co1–Co1", "distance_Å": 2.23, "neighbours": 1, "J_meV": 79.6}, {"pair": "Co1–Co2", "distance_Å": 4.09, "neighbours": 2, "J_meV": 3.5}, {"pair": "Co1–Co2", "distance_Å": 6.19, "neighbours": 2, "J_meV": 6.2}]}, "ground_state": {"method": "r²SCAN", "program": "dft", "energy_above_hull_meV_per_atom": 13, "magnetic_order": "ferrimagnetic"}, "notes_on_the_results": {"notes": ["In this calculation it is a metal. The moments on Y1 (0.23 μB), Y2 (0.27 μB) and Y3 (0.26 μB) count as induced, and not as spins. Induced moments are by Hirshfeld's partitioning. The spins of Co1 and Co2 are given the atoms' own moments, by Hirshfeld's partitioning, since the DFT code's figure for the moment that turns with each is much smaller, or of the other sign. The magnons depend on that choice, and are rough.", "All of one atom's couplings add up to: Co1 +95.2, Co2 +146 meV. The model fades them out between 12 and 24 Å, and each sum is of the faded ones, though the chief couplings are given whole.", "Cooled in UppASD, the model ends in a spiral with a period of about 21 Å, 2.3 meV per spin below this order. That gain is 3.7% of the cooled state's energy. In that state the Co2–Co2 pairs at 7.39 Å that are parallel in this order have a mean cosine of +0.14, and the Co1–Co1 pairs at 9.71 Å that are parallel in this order have a mean cosine of −0.96.", "In a classical Monte Carlo (UppASD) the cooled state orders at 99 K, against 522 K in mean field. Since that state isn't the collinear order that was calculated, neither of its temperatures is given as a value. Moments this small change their size as they turn, which the model leaves out, so the temperatures may be wrong by a factor of two or more.", "The response is on a k-mesh of 192 points, with a smearing of 0.1 eV.", "A metal's distant couplings converge slowly. In our test on 142 metals of up to 16 atoms, by the force theorem, a k-mesh 1.5 times as fine, with the couplings faded out by 36 Å, changed the mean-field temperature by a median 1%. It changed those stiffnesses and magnon speeds that we would give as values by a median 3%, and one in ten by over 14%, and it reversed the order's stability against small turns in 9 of the metals."]}, "run_times": {"this_property": ["r²SCAN single point (18 atoms, 32 k-points, spin-polarised, light settings): 38 s on 4 vCPUs (Intel Xeon).", "r²SCAN single point with exchange couplings (18 atoms, 192 k-points, spin-polarised): 7.4 min on 16 vCPUs (Intel Xeon).", "UppASD, classical Heisenberg Monte Carlo temperature scan with the model's ground state (4 spins and 1,002 couplings per cell, supercells of some thousands of spins): 7.9 min on 2 vCPUs (AMD EPYC).", "Together these used 2.3 vCPU-hours."]}}